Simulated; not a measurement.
{"formula": "ZnS", "space_group": "P3m1", "property": "point defect", "of": {"defect": "interstitial Zn"}, "method": {"name": "r²SCAN supercell at one k-point, searched from several starting structures in PBEsol, corrected for its size, and set against HSE06's band edges", "program": "VASP 6.6.1, with our DFT code for the band edges and the permittivity, and pydefect 0.10.1 for the correction"}, "notes": ["Charges from +2 to 0 were calculated, in a supercell of 112 atoms whose images lie 10.1 Å apart. There, at one mean-value k-point, away from Γ, VASP relaxed nine defect structures with PBEsol, and then, with r²SCAN, the best at each charge that the defect held. A relaxation stops, often at its first step in the second functional, once it is predicted to gain under 4 meV more in the first or 8 meV in the second, and that gain is counted. One that runs out of steps may have up to 50 meV left. The size correction (after Kumagai and Oba) uses a static permittivity of 8.5 to 8.6 by axis.", "The remaining notes are on the crystal's structure and ground state.", "The gap in r²SCAN is typically 20 to 30% too narrow, by our tests."], "caution": "Some of these results are doubtful; see the notes after them.", "structure": {"cell": {"a": 3.81, "c": 24.91}, "sites": [["Zn", "1a", 0, 0, 0], ["Zn", "1a", 0, 0, 0.2504], ["Zn", "1a", 0, 0, 0.6253], ["Zn", "1b", "1/3", "2/3", 0.1251], ["Zn", "1b", "1/3", "2/3", 0.3755], ["Zn", "1b", "1/3", "2/3", 0.7502], ["Zn", "1c", "2/3", "1/3", 0.5004], ["Zn", "1c", "2/3", "1/3", 0.8751], ["S", "1a", 0, 0, 0.0937], ["S", "1a", 0, 0, 0.3442], ["S", "1a", 0, 0, 0.719], ["S", "1b", "1/3", "2/3", 0.2189], ["S", "1b", "1/3", "2/3", 0.4691], ["S", "1b", "1/3", "2/3", 0.8439], ["S", "1c", "2/3", "1/3", 0.594], ["S", "1c", "2/3", "1/3", 0.9688]], "relaxed_in": "r²SCAN", "starting_structure": "a calculated one from the Materials Project"}, "values": {"host_band_gap_eV": 3.38, "stable_charges": [2, 1, 0], "further_charges_may_be_stable": true, "transition_levels": [{"charges": "+2/+1", "above_valence_band_eV": 2.27, "below_conduction_band_eV": 1.11}, {"charges": "+1/0", "above_valence_band_eV": 2.36, "below_conduction_band_eV": 1.02}], "formation_energy_with_fermi_level_at_valence_band_top_eV": {"+2": -1.27, "+1": 1.0, "0": 3.36}, "formation_energy_with_fermi_level_in_mid_gap_eV": 2.11, "growth_for_these_energies": {"favours_the_defect": "most", "chemical_potentials_from_elements_at_0_K_eV": {"Zn": 0.0}, "in_equilibrium_with": ["elemental Zn"]}, "opposite_growth": {"chemical_potentials_from_elements_at_0_K_eV": {"Zn": -1.96}, "in_equilibrium_with": ["elemental S"], "adds_to_formation_energy_eV": 1.96}, "unpaired_electrons": {"+2": 0, "+1": 1, "0": 0}, "capture_of_a_carrier": {"charge_before": 1, "captures": "hole", "zero_phonon_line_eV": 2.27, "relaxation_energy_eV": 0.84, "mean_phonon_energy_meV": null, "huang_rhys_factor": null, "classical_barrier_to_nonradiative_capture_eV": null, "emission_peak_if_radiative_eV": 1.44, "emission_width_at_300_K_eV": 0.51}}, "ground_state": {"method": "r²SCAN", "program": "our DFT code", "energy_above_hull_meV_per_atom": 0, "magnetic_order": "none"}, "notes_on_the_results": {"notes": ["Aligned by the mean electrostatic potential, HSE06's valence-band top lies 0.46 eV below r²SCAN's, and its conduction-band bottom 0.20 eV above r²SCAN's, whose gap is 2.72 eV with the supercell's settings. Unless it is said below, a deep level stays put while those edges move, so its depth changes by that edge's shift.", "At a charge of +2, it has 4 S at 2.32 Å. At a charge of +1, with one unpaired electron and 44% of the atoms' spin on one Zn, it has 3 S at 2.48 Å and 6 Zn at 2.65 to 2.99 Å. At a charge of 0, it has 6 Zn at 2.53 to 2.93 Å and 3 S at 2.60 Å.", "At a charge of +1 the defect can capture a hole from the valence-band top, which frees 2.27 eV. The atoms then rearrange, by 23.6 amu^½ Å in mass-weighted distance, and give 0.84 eV to phonons, so the emission peaks at 1.44 eV. Of that relaxation, 0.08 eV is the correction for the cell's size, mostly for the ions' polarisation beyond it. The motion and its forces are only those within the cell. An atom moves by 1.5 Å or more, so that distance is too long if a like site lies nearer. By the forces that set off that motion, the phonons' mean energy is 25 meV, and so the Huang–Rhys factor is 33. That makes the band 0.34 eV wide at half its height in the cold, and 0.51 eV at 300 K. The two states' parabolas cross 0.62 eV up, which is the classical barrier to capture without light. Any error in HSE06's gap passes into these energies. One pair of parabolas doesn't describe so long a move, so the phonons' energy, the Huang–Rhys factor and the barrier can't be trusted. In our tests in GaN, this method's emission peaks were 0.15 to 0.9 eV too low.", "No run was made at a negative charge, since the search stops where PBEsol shows no level of the defect's own for more electrons, so such a state isn't ruled out.", "With the Fermi level less than 0.64 eV above the valence-band top its energy is below zero, so it would form until it had pushed the Fermi level back.", "The charge +1 is stable by only 0.05 eV, which is within this method's error, so it may not be stable at all. Each charge's spin was chosen at a k-point that splits degenerate levels, and in PBEsol unless another came close there, so a higher one may be the true one. Only its likeliest places were calculated, so a lower one may have been missed. Only the nearest neighbours are listed, so longer bonds may be left out. HSE06 often makes so wide a gap too narrow, by a few tenths of an eV or, in the widest, by over 2 eV, so levels may lie further from one edge or both than is given, and one just inside the true gap may be missed. The edges' error also passes into the formation energies of charged states, and of those with a shallow or localised carrier.", "Another form of this crystal is 1 meV per atom lower, so this one may be unstable to a distortion that this supercell can't hold."], "on_the_method": {"known_error": "This sort of defect wasn't checked systematically, but donors' levels deeper than 0.1 eV were 0.4 eV from measured ones on average, and anion vacancies' 0.6 eV; formation energies were 0.5 eV off for Schottky and Frenkel pairs, nearly all in halides, and a like calculation of neutral oxygen vacancies was 0.8 eV off."}}, "run_times": {"this_property": ["Our DFT code, r²SCAN single point (16 atoms, 36 k-points): 10 s on 4 vCPUs (AMD EPYC).", "Our DFT code, HSE06 single point (16 atoms, 36 k-points): 42 s on 16 vCPUs (AMD EPYC).", "Our DFT code, r²SCAN single point with band energies (16 atoms, 144 k-points, bands at 4 k-points): 22 s on 4 vCPUs (AMD EPYC).", "Our DFT code, r²SCAN DFPT Γ-point phonons, permittivity and Born charges with their ground state (16 atoms, 98 k-points, further k-points of its own for the field's response): 89 s on 16 vCPUs (AMD EPYC).", "pydefect, finite-size charge corrections, 10 runs: 2 to 3 s each on 4 vCPUs (AMD EPYC), summing to 22 s.", "Its runs, timed or not, include those on the perfect crystal, and any on an element, but not those behind its hull of competing phases."]}}